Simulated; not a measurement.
{"title": "Ligand swap with a co-reactant, on α-cristobalite SiO₂(101) with 4.9 single silanols per nm²: first NbCl₅ binds at O–H and loses Cl as HCl; and in this step AlEt₃ monomer swaps Et for the grafted group's Cl", "sort": "ligand swap with a co-reactant", "process": "Steps of this sort occur in a co-reactant's half-cycle of atomic layer deposition. These molecules and this surface are one of many combinations that were calculated for comparison, and need not be a working process.", "equation": "O–NbCl₄* + AlEt₃ → O–NbEtCl₃* + AlEt₂Cl", "notation": "A star marks what is bound to the surface. The atoms before a grafted atom count the surface's hydrogens that its ligands have taken, and it may be bonded to more. Et is ethyl. AlEt₃ arrives as a monomer. Such compounds can form dimers or chains, and the energies leave out what it takes to part those.", "surface": "α-cristobalite SiO₂(101) with 4.9 single silanols per nm², carrying the product of O–H* + NbCl₅ → O–NbCl₄* + HCl. Its Nb atom is bonded to one O and one OH of the face's own", "molecules": ["NbCl₅, niobium pentachloride", "AlEt₃, triethylaluminium"], "series": [{"series": "on α-cristobalite SiO₂(101) with 4.9 single silanols per nm²: first MCl₅ binds at O–H and loses Cl as HCl; and in this step AlEt₃ monomer swaps Et for the grafted group's Cl", "what_changes": "the central atom M", "here": "Nb"}, {"series": "on α-cristobalite SiO₂(101) with 4.9 single silanols per nm²: first NbCl₅ binds at O–H and loses Cl as HCl; and in this step a molecule swaps Et for the grafted group's Cl", "what_changes": "the molecule", "here": "AlEt₃ monomer"}], "method": {"slab": "The slab was cut from the bulk crystal, with two sheets of tetrahedra. Its lowest layers are held at the bulk's places, and their cut bonds are capped with H. Its top was annealed with the learned potential PET-MAD-S 1.6, and r²SCAN+rVV10 then chose among several forms. The cell has r²SCAN+rVV10's own lattice constants. For this record DFT relaxed all but the 40 held atoms of the slab's 116 (NbSi₃₂H₁₅O₆₄Cl₄), in a periodic cell of 12.86 by 12.86 Å at 99° (1.63 nm²) that is 27.5 Å high. Any DFT that went into making the slab beforehand, as for its lattice constants, was done in our DFT code, another plane-wave PAW code.", "dft": "Plane-wave PAW DFT in VASP 6.6.1, with a cutoff of 500 eV, the Γ point alone, Gaussian smearing of 0.01 eV and a dipole correction. Each gas is one molecule in a box, at the same cutoff. The PAW datasets are VASP's Al, C_GW_new, Cl_h, H_GW, Nb_sv_GW, O_GW_new and Si, whose projectors are applied in real space on slabs. Structures were converged on r²SCAN+rVV10's own forces, to 0.03 eV/Å unless a doubt says otherwise, by our optimiser, in which a learned potential only chooses the next point. Each energy is then a single point from a fresh start, with its total moment held at a whole number. Where a closed shell on a slab had orbitals that polarise easily, or a narrow gap, a start with opposed moments was tried too, and a triplet if that won, if the gap was narrow or, in r²SCAN+rVV10, if one atom had filled and empty levels close together. A molecule with a small gap was tried at other total moments. Other methods began from r²SCAN+rVV10's moments, and on a slab kept an open shell's total. The lowest state is given, and that search can miss a lower one. The values in HSE06-D3(BJ), rev-vdW-DF2 and RPBE are such single points on r²SCAN+rVV10's structures, and not those methods' own minima or saddles. RPBE has no dispersion term, so can put a state that dispersion binds, as it does a large adsorbed molecule, far too high. Short launches in RPBE start each run, seed its spins, and print the charges of r²SCAN+rVV10's orbitals, which they then hold still. Their energies and forces, of which VASP can warn, aren't used.", "search": "Paths were searched with the potential PET-MAD (PET-MAD-S 1.6, learned from r²SCAN without spin), with D3(BJ) added. From 4 choices of reacting atoms it relaxed 224 poses with the bonds half made, tried to climb from 34 of them to saddles, and drove the bonds from 20 other starts, and found 18 paths, repeats included. A second learned potential made 189 further searches for saddles and relaxed 200 poses of the adsorbed gas. The path that is given began as the second potential's proposal. 5 of the lowest paths were then tried in DFT. The record gives one that runs downhill from the gas if there is one, and otherwise the lowest, preferring those without side reactions. Each saddle has a negative curvature in DFT, and was followed down on both sides. A lower path, or another reaction altogether, may exist. Any barrier between the gas and the path's start wasn't searched for in DFT.", "zero_point_terms": "They are harmonic, from the vibrations of 14 atoms at and around the reacting bonds, with all the others held. Each is for r²SCAN+rVV10's own states, and needn't suit a method whose value is between others. None is given for a value whose free molecule isn't wholly among those atoms. DFT's are from central differences of 0.03 Å, which soften the turning of an X–H, so that a free H₂'s or HF's reads up to about 200i cm⁻¹. "}, "known_errors": ["This sort of step hasn't been checked against measurements. Where 17 of our saddles' energies from the gas were set against experiments, mostly for small molecules on silicon and metals, r²SCAN+rVV10 was off by 0.38 eV on average (70% of their mean size), and too low in 16. On the same structures the error was 0.30 eV (55%) in rev-vdW-DF2, 0.28 eV (51%) in RPBE. These checks, and any counts of repeated searches, are from calculations in our DFT code, another code. On our DFT code's structures for 81 cases, VASP's barriers and energies differed from that code's by a mean 0.016 eV in r²SCAN+rVV10 (1.4% of their mean size), by 0.009 eV or less in HSE06-D3(BJ) and RPBE (under 1%), and by 0.031 eV in rev-vdW-DF2 (3%). In the 38 quickest of 64 cases that were repeated whole, r²SCAN+rVV10's values differed by a median 0.013 eV (1%). But three of those searches ended with another path or site, and had values up to fourfold, or 1.5 eV, apart.", "In 97 random steps of this kind, searched with one potential, a second search with twice the tries found a path more than 0.1 eV lower, or one with no barrier, in 16, where barriers averaged 0.9 eV. Three slower ones hadn't ended, and neither search can find a mechanism that wasn't among its routes.", "In our DFT code, a finer k-mesh moved barriers and reaction energies by under 0.01 eV on average (under 1%), and by 0.17 eV at most.", "Energies are electronic ones, extrapolated to no smearing, with no zero-point, thermal or entropy terms and no spin–orbit coupling. They hold for this slab and coverage, and the slab's size wasn't varied for this case."], "reacting_bonds": {"site_and_mechanism": "through a ring of four atoms", "bonds_to_form": ["Nb112–C119", "Al117–Cl115"], "bonds_to_break": ["C119–Al117"], "bonds_free_to_break_or_stay": ["Nb112–Cl115"]}, "outcome": "One saddle was found on the path. The path's largest rise is from the path's end to the products apart.", "values": [{"quantity": "barrier", "definition": "The energy of the saddle less that of the path's start.", "eV": {"r²SCAN+rVV10": 0.33, "HSE06-D3(BJ)": 0.34, "rev-vdW-DF2": 0.29, "RPBE": 0.43}, "agreement": "The slab's 3 methods with dispersion span 0.05 eV, or 15% of r²SCAN+rVV10's value.", "zero_point_term_to_add_eV": {"r²SCAN+rVV10": -0.02}}, {"quantity": "saddle's energy from the gas", "definition": "The energy of the saddle less that of the reactants apart. It's negative where the saddle lies below the gas's level.", "eV": {"r²SCAN+rVV10": -0.99, "HSE06-D3(BJ)": -1.08, "rev-vdW-DF2": -0.86, "RPBE": 0.5}, "agreement": "The slab's 3 methods with dispersion agree on the sign, and span 0.22 eV, or 22% of r²SCAN+rVV10's value. RPBE, without dispersion, has the opposite sign to r²SCAN+rVV10."}, {"quantity": "reverse barrier", "definition": "The energy of the saddle less that of the path's end.", "eV": {"r²SCAN+rVV10": 0.76, "HSE06-D3(BJ)": 0.8, "rev-vdW-DF2": 0.7, "RPBE": 1.09}, "agreement": "The slab's 3 methods with dispersion span 0.10 eV, or 13% of r²SCAN+rVV10's value.", "zero_point_term_to_add_eV": {"r²SCAN+rVV10": -0.05}}, {"quantity": "largest rise", "definition": "Each method's own largest rise from one state to a later one, between the reactants and the products, among the states that it calculated. In r²SCAN+rVV10 it's from the path's end to the products apart.", "eV": {"r²SCAN+rVV10": 1.36, "HSE06-D3(BJ)": 1.35, "rev-vdW-DF2": 1.24, "RPBE": 0.5}, "agreement": "The slab's 3 methods with dispersion span 0.12 eV, or 9% of r²SCAN+rVV10's value."}, {"quantity": "adsorption energy", "definition": "The energy of the path's start less that of the reactants apart. It's negative where the gas binds. The value includes a change of the surface's own, in which O104–Nb112 parted. Only places near the reacting sites were searched.", "eV": {"r²SCAN+rVV10": -1.32, "HSE06-D3(BJ)": -1.42, "rev-vdW-DF2": -1.15, "RPBE": 0.07}, "agreement": "The slab's 3 methods with dispersion agree on the sign, and span 0.27 eV, or 20% of r²SCAN+rVV10's value. RPBE, without dispersion, has the opposite sign to r²SCAN+rVV10."}, {"quantity": "reaction energy", "definition": "The energy of the products apart less that of the reactants apart. It's negative where the step releases energy. The surface after was relaxed from this path's end, and may not be in its lowest form.", "eV": {"r²SCAN+rVV10": -0.39, "HSE06-D3(BJ)": -0.53, "rev-vdW-DF2": -0.33, "RPBE": -0.54}, "agreement": "The slab's 3 methods with dispersion agree on the sign, and span 0.20 eV, or 51% of r²SCAN+rVV10's value. RPBE, without dispersion, has the same sign as r²SCAN+rVV10."}, {"quantity": "reaction energy to the lowest product found", "definition": "The same equation's energy, to the lowest product of a separate search over sites and conformers, which a learned potential proposed and DFT relaxed. No path to that product was calculated. This case's series take this value. Its route or site, before it relaxed: through a ring of four atoms. In it Nb112 is bonded to O98, C119, Cl114, Cl113, Cl115 and O104; C119 is bonded to H124, H123, C118 and Nb112. It's the lower of the two in r²SCAN+rVV10, but in RPBE the product of the plain reaction energy lies lower.", "eV": {"r²SCAN+rVV10": -0.54, "HSE06-D3(BJ)": -0.61, "rev-vdW-DF2": -0.45, "RPBE": -0.49}, "agreement": "The slab's 3 methods with dispersion agree on the sign, and span 0.16 eV, or 30% of r²SCAN+rVV10's value. RPBE, without dispersion, has the same sign as r²SCAN+rVV10."}, {"quantity": "reaction energy before anything leaves", "definition": "The energy of the path's end less that of the reactants apart.", "eV": {"r²SCAN+rVV10": -1.75, "HSE06-D3(BJ)": -1.88, "rev-vdW-DF2": -1.57, "RPBE": -0.58}, "agreement": "The slab's 3 methods with dispersion agree on the sign, and span 0.31 eV, or 18% of r²SCAN+rVV10's value. RPBE, without dispersion, has the same sign as r²SCAN+rVV10."}, {"quantity": "desorption energy of what leaves", "definition": "The energy of the products apart less that of the path's end. It includes the surface's relaxation afterwards, and no barrier to it was searched for.", "eV": {"r²SCAN+rVV10": 1.36, "HSE06-D3(BJ)": 1.35, "rev-vdW-DF2": 1.24, "RPBE": 0.04}, "agreement": "The slab's 3 methods with dispersion agree on the sign, and span 0.12 eV, or 9% of r²SCAN+rVV10's value. RPBE, without dispersion, has the same sign as r²SCAN+rVV10."}], "rate_constants": {"about": "log₁₀ of rates in s⁻¹ over one saddle at one site, by harmonic transition-state theory. Each takes its method's energies, and r²SCAN+rVV10's quantum vibrations of the atoms that the zero-point terms cover, with those under 50 cm⁻¹ raised to that. The spread is that of the methods with dispersion. It isn't the whole error, since tunnelling, other paths, anharmonic motion and the other atoms' entropy are left out. None is given where a barrier is too low for the theory, or from a molecule that the method binds by under 3kT. They haven't been checked against measurements, and aren't rates of growth or etching.", "tables": [{"of": "From the path's start over the saddle. The molecule can desorb instead, so this doesn't rank gases by how readily they react. The products lie above this saddle, so the whole step can be far slower.", "rates": [{"celsius": 100, "log10_per_second": {"r²SCAN+rVV10": 8.3, "HSE06-D3(BJ)": 8.2, "rev-vdW-DF2": 8.9, "RPBE": null}, "spread_in_decades": 0.7}, {"celsius": 200, "log10_per_second": {"r²SCAN+rVV10": 9.3, "HSE06-D3(BJ)": 9.1, "rev-vdW-DF2": 9.7, "RPBE": null}, "spread_in_decades": 0.6}, {"celsius": 300, "log10_per_second": {"r²SCAN+rVV10": 9.9, "HSE06-D3(BJ)": 9.8, "rev-vdW-DF2": 10.2, "RPBE": null}, "spread_in_decades": 0.4}, {"celsius": 400, "log10_per_second": {"r²SCAN+rVV10": 10.3, "HSE06-D3(BJ)": 10.2, "rev-vdW-DF2": 10.6, "RPBE": null}, "spread_in_decades": 0.4}]}, {"of": "Backwards from the path's end over the saddle. The molecule can desorb instead, so this doesn't rank gases by how readily they react.", "rates": [{"celsius": 100, "log10_per_second": {"r²SCAN+rVV10": 3.3, "HSE06-D3(BJ)": 2.7, "rev-vdW-DF2": 4.0, "RPBE": null}, "spread_in_decades": 1.3}, {"celsius": 200, "log10_per_second": {"r²SCAN+rVV10": 5.4, "HSE06-D3(BJ)": 4.9, "rev-vdW-DF2": 6.0, "RPBE": null}, "spread_in_decades": 1.1}, {"celsius": 300, "log10_per_second": {"r²SCAN+rVV10": 6.7, "HSE06-D3(BJ)": 6.4, "rev-vdW-DF2": 7.2, "RPBE": null}, "spread_in_decades": 0.8}, {"celsius": 400, "log10_per_second": {"r²SCAN+rVV10": 7.7, "HSE06-D3(BJ)": 7.4, "rev-vdW-DF2": 8.1, "RPBE": null}, "spread_in_decades": 0.7}]}]}, "notes": ["HSE06-D3(BJ)'s exact exchange is on VASP's coarser grid (PRECFOCK = Fast). "], "states": {"about": "All of these are r²SCAN+rVV10's, unless a key names another method. An atom's number is its place in the cell, and a bonded neighbour is any atom within about 1.3 times the sum of the covalent radii, which at a saddle can be a mere contact. Energies count from the surface before the step, with any arriving gas far away. An imaginary wavenumber is from DFT's curvature along a direction that the optimiser's model gave, so its size is roughly a lower limit. Stiff vibrations are the harmonic ones above 1300 cm⁻¹, of the atoms around the reacting bonds alone. A slab's gap and edges are those of the whole thin slab at its k-points, surface states and underside included, so they aren't the material's own. Where a molecule has no bound empty level, its LUMO is a state of its box. The dipole is the whole cell's, and is positive where its positive end is on top. Bader's charges are from VASP's smooth valence density, in basins that critic2 found, and in tests lay up to 0.23 e from those of our DFT code (about 6% of Si's, and 10% of H's). ", "in_order": [{"state": "the surface before the step", "is": "a minimum", "lengths_Å": {"Nb112–Cl115": 2.38}, "bonded_neighbours_Å": {"Nb112": "O98 1.90, O104 2.40, Cl116 2.26, Cl114 2.33, Cl113 2.36, Cl115 2.38", "Cl115": "Nb112 2.38"}, "bader_charges_e": {"Nb112": 2.56, "Cl115": -0.56}, "gap_eV": {"r²SCAN+rVV10": 2.74, "HSE06-D3(BJ)": 3.63}, "band_edges_from_the_vacuum_eV": {"r²SCAN+rVV10": {"highest_filled": -7.95, "lowest_empty": -5.21}, "HSE06-D3(BJ)": {"highest_filled": -8.58, "lowest_empty": -4.95}}, "dipole_e_Å": -0.35}, {"state": "the arriving gas", "is": "a molecule of AlC₆H₁₅", "lengths_Å": {"C119–Al117": 1.96}, "stiff_vibrations_per_cm": [1426, 2974, 3007], "bonded_neighbours_Å": {"Al117": "C126 1.96, C133 1.96, C119 1.96", "C119": "H123 1.10, H124 1.10, C118 1.53, Al117 1.96"}, "bader_charges_e": {"Al117": 2.22, "C119": -0.65}, "homo_lumo_gap_eV": {"r²SCAN+rVV10": 5.05, "HSE06-D3(BJ)": 5.73}}, {"state": "the path's start", "is": "a minimum", "energy_eV": -1.32, "lengths_Å": {"Nb112–C119": 2.36, "Al117–Cl115": 4.01, "C119–Al117": 2.31, "Nb112–Cl115": 2.4}, "stiff_vibrations_per_cm": [1401, 2967, 3071], "bonded_neighbours_Å": {"Nb112": "O98 1.90, Cl114 2.34, Cl116 2.34, Cl115 2.40, Cl113 2.44, C119 2.36", "Cl115": "Nb112 2.40", "Al117": "O107 1.94, C133 1.95, C126 1.95, C119 2.31", "C119": "H124 1.10, H123 1.10, C118 1.53, Al117 2.31, Nb112 2.36"}, "bader_charges_e": {"Nb112": 2.53, "Cl115": -0.59, "Al117": 2.28, "C119": -0.51, "sum over the atoms from the gas": 0.37}, "gap_eV": {"r²SCAN+rVV10": 1.82, "HSE06-D3(BJ)": 2.74}, "dipole_e_Å": -0.51, "other_bonds_since_the_reactants": "O107–Al117 formed, and O104–Nb112 parted"}, {"state": "the saddle", "is": "a saddle", "energy_eV": -0.99, "lengths_Å": {"Nb112–C119": 2.25, "Al117–Cl115": 3.16, "C119–Al117": 3.06, "Nb112–Cl115": 2.5}, "angles_deg": {"Al117–C119–Nb112": 116, "Cl115–Nb112–C119": 78, "C119–Al117–Cl115": 57, "Nb112–Cl115–Al117": 106}, "stiff_vibrations_per_cm": [1375, 2890, 3051], "bonded_neighbours_Å": {"Nb112": "O98 1.91, C119 2.25, Cl116 2.33, Cl114 2.34, Cl113 2.46, Cl115 2.50", "Cl115": "Nb112 2.50", "Al117": "O107 1.93, C133 1.94, C126 1.95", "C119": "H124 1.10, H123 1.11, C118 1.52, Nb112 2.25"}, "bader_charges_e": {"Nb112": 2.5, "Cl115": -0.65, "Al117": 2.23, "C119": -0.3}, "gap_eV": {"r²SCAN+rVV10": 2.14, "HSE06-D3(BJ)": 3.04}, "dipole_e_Å": -0.43, "other_bonds_since_the_reactants": "O107–Al117 formed, and O104–Nb112 parted"}, {"state": "the path's end", "is": "a minimum", "energy_eV": -1.75, "lengths_Å": {"Nb112–C119": 2.16, "Al117–Cl115": 2.24, "C119–Al117": 4.12, "Nb112–Cl115": 2.77}, "stiff_vibrations_per_cm": [1436, 3086, 3160], "bonded_neighbours_Å": {"Nb112": "O98 1.91, C119 2.16, C118 2.75, Cl114 2.33, Cl116 2.35, Cl113 2.39, Cl115 2.77", "Cl115": "Al117 2.24, Nb112 2.77", "Al117": "C133 1.95, C126 1.95, O107 1.96, Cl115 2.24", "C119": "H123 1.09, H124 1.09, C118 1.52, Nb112 2.16"}, "bader_charges_e": {"Nb112": 2.4, "Cl115": -0.77, "Al117": 2.3, "C119": -0.31}, "gap_eV": {"r²SCAN+rVV10": 1.94, "HSE06-D3(BJ)": 2.92}, "dipole_e_Å": -0.54, "other_bonds_since_the_reactants": "O107–Al117 and Nb112–C118 formed, and O104–Nb112 parted"}, {"state": "the surface after the step", "is": "a minimum", "lengths_Å": {"Nb112–C119": 2.14}, "stiff_vibrations_per_cm": [1427, 3071, 3142], "bonded_neighbours_Å": {"Nb112": "O98 1.90, C119 2.14, C118 2.79, Cl116 2.31, Cl114 2.33, Cl113 2.33", "C119": "H123 1.09, H124 1.09, C118 1.53, Nb112 2.14"}, "bader_charges_e": {"Nb112": 2.38, "C119": -0.27}, "gap_eV": {"r²SCAN+rVV10": 3.0, "HSE06-D3(BJ)": 3.95}, "band_edges_from_the_vacuum_eV": {"r²SCAN+rVV10": {"highest_filled": -7.55, "lowest_empty": -4.55}, "HSE06-D3(BJ)": {"highest_filled": -8.16, "lowest_empty": -4.21}}, "dipole_e_Å": -0.21, "other_bonds_since_the_reactants": "Nb112–C118 formed, and O104–Nb112 parted"}, {"state": "the leaving gas", "is": "a molecule of AlC₄H₁₀Cl", "lengths_Å": {"Al117–Cl115": 2.11}, "bonded_neighbours_Å": {"Cl115": "Al117 2.11", "Al117": "C133 1.95, C126 1.95, Cl115 2.11"}, "bader_charges_e": {"Cl115": -0.82, "Al117": 2.24}, "homo_lumo_gap_eV": {"r²SCAN+rVV10": 5.22, "HSE06-D3(BJ)": 5.92}}]}, "structures": {"about": "Positions in Å of the reacting groups and the atoms that hold them, with the vacuum along +z. The slab is periodic in its plane, so two bonded atoms may be printed a cell apart. The minima and saddles are r²SCAN+rVV10's.", "the path's start": "O98 1.25 10.85 13.95; O107 -0.45 5.59 14.33; Nb112 1.17 10.71 15.85; Cl113 2.59 12.68 16.10; Cl114 0.90 10.47 18.16; Cl115 3.15 9.36 15.88; Cl116 -0.88 11.83 15.76; Al117 0.59 6.28 15.82; C118 -1.30 8.55 15.66; C119 0.22 8.56 15.69; H120 -1.67 9.14 14.82; H121 -1.76 7.56 15.58; H122 -1.70 9.00 16.57; H123 0.70 8.23 16.62; H124 0.74 8.24 14.77; C125 -0.52 4.05 17.26; C126 -0.42 5.58 17.33; H127 0.46 3.58 17.14; H128 -0.98 3.62 18.16; H129 -1.13 3.71 16.41; H130 -1.42 6.02 17.43; H131 0.11 5.87 18.25; C132 3.30 5.72 16.73; C133 2.45 5.82 15.46; H134 3.37 6.69 17.25; H135 2.88 5.00 17.45; H136 4.32 5.40 16.51; H137 2.43 4.84 14.96; H138 2.92 6.50 14.75", "the saddle": "O98 1.13 11.04 13.87; O107 -0.36 5.60 14.36; Nb112 0.92 10.72 15.74; Cl113 2.76 12.27 16.21; Cl114 0.76 10.16 18.00; Cl115 2.59 8.88 15.46; Cl116 -0.90 12.15 15.86; Al117 0.94 6.19 15.66; C118 -1.80 8.94 15.94; C119 -0.39 8.93 15.37; H120 -2.41 9.71 15.48; H121 -2.31 7.98 15.75; H122 -1.79 9.11 17.02; H123 0.18 8.13 15.88; H124 -0.38 8.74 14.29; C125 -0.05 4.51 17.73; C126 0.00 6.01 17.36; H127 0.95 4.08 17.83; H128 -0.57 4.35 18.69; H129 -0.59 3.91 16.99; H130 -1.02 6.43 17.31; H131 0.51 6.58 18.14; C132 3.75 5.57 16.24; C133 2.65 5.41 15.19; H134 4.05 6.61 16.36; H135 3.43 5.21 17.23; H136 4.64 5.00 15.96; H137 2.41 4.34 15.08; H138 3.00 5.74 14.21", "the path's end": "O98 1.29 10.84 14.03; O107 -0.69 5.44 14.26; Nb112 1.25 10.55 15.92; Cl113 3.51 9.76 15.99; Cl114 0.85 10.17 18.18; Cl115 1.19 7.80 15.58; Cl116 1.81 12.79 16.36; Al117 -0.05 5.99 16.02; C118 -1.34 11.45 15.71; C119 -0.82 10.01 15.63; H120 -0.87 12.13 15.00; H121 -2.41 11.45 15.45; H122 -1.26 11.87 16.72; H123 -1.22 9.37 16.41; H124 -0.99 9.57 14.65; C125 -2.61 5.20 17.20; C126 -1.75 6.43 16.89; H127 -2.10 4.52 17.89; H128 -3.57 5.46 17.66; H129 -2.85 4.61 16.31; H130 -2.31 7.13 16.25; H131 -1.55 6.99 17.82; C132 2.06 4.83 17.73; C133 1.22 4.58 16.48; H134 2.63 5.77 17.64; H135 1.44 4.92 18.63; H136 2.79 4.03 17.91; H137 0.66 3.63 16.58; H138 1.87 4.42 15.61"}, "run_times": ["search for the lowest product with the learned potential PET-MAD and D3(BJ), 2 runs (118 to 138 atoms): 461 to 547 s each on 16 vCPUs (AMD EPYC).", "first guesses at the step's saddles with the learned potential PET-MAD and D3(BJ), 2 runs (118 to 138 atoms): 356 to 710 s each on 16 vCPUs (AMD EPYC).", "relaxations with a learned potential, and not DFT, 3 runs (116 to 138 atoms): 44 to 55 s each on one shared H100.", "checks of the proposed structures with the learned potential PET-MAD and D3(BJ), 3 runs (118 to 138 atoms): 43 to 1,107 s each on 8 vCPUs (AMD EPYC, Intel Xeon).", "r²SCAN+rVV10 relaxation in VASP, with the learned potential PET-MAD choosing the steps (112 atoms): 765 s on 16 vCPUs (AMD EPYC).", "r²SCAN+rVV10 single point in VASP, after a rough start in RPBE, 19 runs (112 to 138 atoms): 283 to 6,215 s each on 32 vCPUs (AMD EPYC, Intel Xeon).", "r²SCAN+rVV10 relaxation of a molecule in VASP, with the learned potential PET-MAD choosing the steps, 4 runs (6 to 22 atoms): 190 to 2,821 s each on 8 vCPUs (AMD EPYC, Intel Xeon).", "r²SCAN+rVV10 single point of a molecule in VASP, after a rough start in RPBE, 3 runs (6 to 22 atoms): 173 to 577 s each on 8 vCPUs (AMD EPYC).", "r²SCAN+rVV10 relaxation in VASP, with the learned potential PET-MAD choosing the steps, 15 runs (116 to 138 atoms): 348 to 2,896 s each on 32 vCPUs (AMD EPYC, Intel Xeon).", "search for the step's paths with the learned potential PET-MAD and D3(BJ) (138 atoms): 8,462 s on 16 vCPUs (AMD EPYC).", "searches for saddles and their ends with a learned potential, and not DFT, 3 runs (138 atoms): 18 to 177 s each on one shared H100.", "turning groups about their bonds, with no energies: 3 s on 4 vCPUs (Intel Xeon).", "r²SCAN+rVV10 search for saddles and their ends in VASP, with the learned potential PET-MAD choosing the steps (138 atoms): 12,754 s on 32 vCPUs (Intel Xeon).", "rev-vdW-DF2 single point in VASP, after a rough start in RPBE, 6 runs (116 to 138 atoms): 481 to 1,075 s each on 16 vCPUs (AMD EPYC, Intel Xeon).", "RPBE single point in VASP, after a rough start in RPBE, 6 runs (116 to 138 atoms): 418 to 731 s each on 16 vCPUs (AMD EPYC, Intel Xeon).", "HSE06-D3(BJ) single point in VASP, after a rough start in RPBE, 6 runs (116 to 138 atoms): 405 to 4,105 s each on 32 vCPUs (AMD EPYC, Intel Xeon).", "rev-vdW-DF2 single point of a molecule in VASP, after a rough start in RPBE, 2 runs (16 to 22 atoms): 99 to 103 s each on 8 vCPUs (AMD EPYC).", "RPBE single point of a molecule in VASP, after a rough start in RPBE, 2 runs (16 to 22 atoms): 52 to 57 s each on 8 vCPUs (AMD EPYC).", "HSE06-D3(BJ) single point of a molecule in VASP, after a rough start in RPBE, 2 runs (16 to 22 atoms): 80 to 83 s each on 8 vCPUs (AMD EPYC).", "r²SCAN+rVV10 force constants by finite differences in VASP, 5 runs (116 to 138 atoms): 2,993 to 13,350 s each on 32 vCPUs (AMD EPYC, Intel Xeon).", "r²SCAN+rVV10 force constants by finite differences in VASP, 2 runs (16 to 22 atoms): 1,294 to 2,853 s each on 8 vCPUs (AMD EPYC)."]}